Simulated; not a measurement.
{"title": "The residual resistivity of amorphous Al2Ti", "composition, at.%": {"Al": 66.7, "Ti": 33.3}, "the perfect crystal": "Al2Ti (space group Cmmm), Cmmm (65)", "series": ["The residual resistivity of amorphous Ti–Al", "The residual resistivity of Al2Ti (space group Cmmm) as it loses its order", "The residual resistivity of amorphous aluminides"], "method": "The Kubo–Greenwood formula, summed by our own script on the levels and velocities of plane-wave PAW DFT in VASP 6.6.1, in r²SCAN, PBEsol and LDA, all on structures that PBEsol relaxed at 400 eV on 2×2×2 k-points. Each method has one self-consistent run on each cell, on 8 other inequivalent k-points, at 400 eV, with a Gaussian smearing of 0.1 eV and the PBE PAW datasets Al and Ti_pv. The runs have no spin, and no moments were tried. A periodic cell conducts perfectly by itself, so each one's conductivity, as a mean over directions, was summed with an added scattering rate η of 0.1 to 0.5 eV (a Lorentzian's half width), and fitted to 1/(ρ + aη) + cη. The result is the cells' mean ρ, and the extrapolation is our own. The atoms are at rest, so it leaves out phonons, as well as grain boundaries, surfaces, spin–orbit coupling and localisation beyond the cell.", "structures found by": "Three glasses of 141 atoms in a cube were quenched on the learned potential PET-MAD-XS, which has no spin, with every mass set to 40 u. Each random packing was held at 3200 K for 4 ps, cooled to 960 K at a fixed volume, in 20 ps, and then further at zero pressure. The learned potential PET-MAD relaxed its atoms, and PBEsol then relaxed those and its volume. That is a far faster quench than any real one, and a deposited film may be less dense, differently ordered, partly crystalline or of several phases.", "our tests": "We haven't tested the size of the glass's cell, or the speed of its quench.", "lab check": "This method missed its lab check on glasses. r²SCAN (or PBEsol, for one with moments) was off by a factor of 1.5 on average, where our limit for passing is 1.35, against the measured resistivities of 14 amorphous alloys of transition metals with Si, Al or N. It was too low for 12 of them, and sevenfold too low for the richest in Si. It also put two of Ti with Si in the wrong order, among three pairs that differ only in composition. All were of two elements, only one had N, and none had Cu, Ru, Rh, Ir, B, C, O or two transition metals.", "results": {"r²SCAN": {"the residual resistivity, in µΩ·cm": 185, "the same from each cell alone, µΩ·cm": [200, 177, 179], "the same from η of 0.2 to 0.6 eV, µΩ·cm": 183, "states at the Fermi level, per eV and atom": 0.61, "the perfect crystal's states there": 0.37, "energy over the perfect crystal, eV per atom": 0.253}, "PBEsol": {"the residual resistivity, in µΩ·cm": 180, "the same from each cell alone, µΩ·cm": [194, 171, 175], "the same from η of 0.2 to 0.6 eV, µΩ·cm": 178, "states at the Fermi level, per eV and atom": 0.68, "the perfect crystal's states there": 0.42, "energy over the perfect crystal, eV per atom": 0.239}, "LDA": {"the residual resistivity, in µΩ·cm": 180, "the same from each cell alone, µΩ·cm": [194, 171, 175], "the same from η of 0.2 to 0.6 eV, µΩ·cm": 178, "states at the Fermi level, per eV and atom": 0.69, "the perfect crystal's states there": 0.42, "energy over the perfect crystal, eV per atom": 0.245}}, "the methods' range, as % of their mean": 3, "each element's rough share of the states at the Fermi level within the atoms' spheres, in r²SCAN, %": {"Al": 10, "Ti": 90}, "the relaxed cells, in PBEsol": {"density, g/cm³": 3.45, "the perfect crystal's density, g/cm³": 3.62, "swelling over the perfect crystal with as many atoms, % by volume (unsure by 0.5 points or more)": 5.0, "shortest and typical distance from an atom of the first element to the nearest of the second, Å": {"Ti–Ti": [2.38, 2.85], "Ti–Al": [2.53, 2.66], "Al–Al": [2.47, 2.61]}}, "the first cell": {"vectors, Å": [[13.201, 0.0, 0.0], [0.0, 13.201, 0.0], [0.0, 0.0, 13.201]], "atoms, Å": [["Al", 8.32, 5.39, 2.87], ["Al", 6.06, 5.56, 11.14], ["Al", 1.76, 7.09, 2.98], ["Al", 6.34, 9.87, 11.01], ["Al", 10.55, 9.71, 4.67], ["Al", 12.48, 7.65, 8.06], ["Al", 3.51, 5.55, 6.5], ["Al", 12.13, 5.51, 9.53], ["Al", 12.92, 3.02, 4.38], ["Al", 1.3, 5.34, 8.3], ["Al", 10.04, 8.18, 6.89], ["Al", 4.15, 5.87, 12.86], ["Al", 3.74, 1.26, 9.82], ["Al", 8.33, 7.77, 1.61], ["Al", 10.5, 1.83, 4.23], ["Al", 8.42, 0.89, 12.74], ["Al", 1.87, 12.4, 9.99], ["Al", 12.78, 1.66, 0.05], ["Al", 0.07, 1.09, 10.27], ["Al", 1.28, 12.99, 1.24], ["Al", 10.29, 0.96, 1.38], ["Al", 12.58, 10.86, 3.59], ["Al", 10.98, 12.04, 6.29], ["Al", 10.74, 10.19, 8.42], ["Al", 2.06, 4.71, 4.13], ["Al", 12.27, 8.14, 2.98], ["Al", 5.99, 6.06, 1.65], ["Al", 8.28, 9.84, 3.4], ["Al", 1.9, 7.09, 0.42], ["Al", 3.72, 3.59, 8.3], ["Al", 12.49, 3.53, 11.28], ["Al", 10.94, 12.02, 10.3], ["Al", 9.46, 9.85, 10.77], ["Al", 7.8, 7.71, 10.84], ["Al", 11.44, 3.42, 2.18], ["Al", 11.91, 7.15, 5.46], ["Al", 8.25, 0.95, 3.25], ["Al", 7.96, 4.19, 7.58], ["Al", 5.86, 10.99, 8.75], ["Al", 4.24, 12.99, 0.22], ["Al", 8.53, 12.35, 8.17], ["Al", 2.29, 11.47, 12.42], ["Al", 8.31, 1.46, 9.84], ["Al", 8.37, 11.93, 1.69], ["Al", 13.18, 10.27, 10.1], ["Al", 4.05, 12.58, 5.13], ["Al", 11.01, 5.71, 11.99], ["Al", 3.7, 2.78, 3.96], ["Al", 10.29, 3.35, 9.6], ["Al", 1.45, 10.16, 7.97], ["Al", 1.67, 3.48, 12.81], ["Al", 4.59, 10.15, 3.79], ["Al", 8.13, 9.88, 13.08], ["Al", 2.98, 10.37, 5.94], ["Al", 6.14, 9.92, 1.66], ["Al", 11.95, 9.99, 12.58], ["Al", 12.03, 11.95, 1.31], ["Al", 12.52, 7.67, 0.4], ["Al", 12.53, 4.69, 6.34], ["Al", 3.33, 10.0, 9.86], ["Al", 4.65, 5.75, 3.91], ["Al", 12.72, 0.48, 3.39], ["Al", 4.34, 9.91, 12.71], ["Al", 6.26, 12.59, 6.5], ["Al", 6.16, 3.65, 3.06], ["Al", 7.81, 5.81, 5.42], ["Al", 7.95, 3.3, 11.73], ["Al", 12.35, 7.83, 10.9], ["Al", 3.48, 11.01, 1.68], ["Al", 5.61, 8.21, 8.87], ["Al", 1.57, 0.97, 7.7], ["Al", 13.18, 5.0, 0.81], ["Al", 7.94, 6.9, 7.96], ["Al", 10.33, 2.9, 6.71], ["Al", 3.62, 8.0, 4.79], ["Al", 5.66, 5.49, 8.35], ["Al", 6.97, 1.91, 7.16], ["Al", 10.69, 0.83, 8.33], ["Al", 4.23, 1.49, 6.86], ["Al", 3.33, 8.15, 7.49], ["Al", 1.7, 3.14, 10.08], ["Al", 3.81, 7.83, 11.27], ["Al", 3.46, 5.71, 9.84], ["Al", 1.24, 6.7, 5.9], ["Al", 6.18, 1.06, 1.66], ["Al", 12.53, 9.83, 6.48], ["Al", 5.93, 3.79, 0.2], ["Al", 1.91, 11.57, 3.58], ["Al", 8.36, 11.1, 5.84], ["Al", 6.59, 12.08, 12.92], ["Al", 3.78, 2.36, 0.81], ["Al", 7.82, 8.54, 5.72], ["Al", 8.56, 5.23, 10.01], ["Al", 1.75, 1.1, 4.78], ["Ti", 10.61, 6.02, 1.53], ["Ti", 0.83, 11.98, 5.9], ["Ti", 10.76, 1.22, 11.24], ["Ti", 1.34, 9.02, 12.01], ["Ti", 7.94, 12.1, 10.69], ["Ti", 1.26, 5.76, 11.35], ["Ti", 5.82, 1.38, 11.76], ["Ti", 3.62, 12.17, 7.94], ["Ti", 6.1, 3.16, 9.58], ["Ti", 9.96, 8.02, 12.67], ["Ti", 10.3, 5.5, 7.54], ["Ti", 12.48, 1.1, 6.22], ["Ti", 6.27, 7.96, 3.66], ["Ti", 6.17, 7.87, 12.96], ["Ti", 6.06, 0.36, 9.11], ["Ti", 4.63, 12.13, 10.9], ["Ti", 3.6, 0.41, 2.71], ["Ti", 5.59, 9.89, 6.29], ["Ti", 12.82, 12.26, 8.31], ["Ti", 10.45, 4.68, 4.46], ["Ti", 2.87, 4.87, 1.66], ["Ti", 0.94, 9.79, 1.43], ["Ti", 1.41, 2.54, 2.25], ["Ti", 5.64, 7.14, 6.34], ["Ti", 2.23, 0.98, 12.14], ["Ti", 10.05, 7.51, 9.53], ["Ti", 3.99, 3.49, 11.44], ["Ti", 1.59, 7.81, 9.57], ["Ti", 8.34, 3.18, 1.43], ["Ti", 5.55, 3.9, 5.97], ["Ti", 9.99, 11.8, 12.77], ["Ti", 10.16, 12.22, 3.66], ["Ti", 8.81, 0.55, 5.85], ["Ti", 8.14, 3.16, 4.98], ["Ti", 4.0, 8.1, 1.79], ["Ti", 10.38, 3.25, 12.94], ["Ti", 5.93, 1.4, 4.56], ["Ti", 9.68, 7.37, 3.97], ["Ti", 8.02, 9.52, 8.4], ["Ti", 1.76, 3.43, 6.41], ["Ti", 8.3, 5.68, 12.95], ["Ti", 12.7, 2.93, 8.4], ["Ti", 6.58, 12.01, 3.79], ["Ti", 13.1, 12.32, 12.01], ["Ti", 1.12, 9.09, 4.55], ["Ti", 10.47, 9.7, 1.74], ["Ti", 12.81, 5.54, 3.5]]}, "run_times": ["melting and quenching, on the learned potential PET-MAD-XS, 3 runs (141 atoms): 773 to 1,187 s each on 4 vCPUs (AMD EPYC, Intel Xeon).", "relaxations with the learned potential PET-MAD, and not DFT, 4 runs (141 to 192 atoms): 18 to 43 s each on 4 vCPUs (Intel Xeon).", "PBEsol relaxation, in VASP, 4 runs (141 to 192 atoms): 747 to 1,627 s each on 32 vCPUs (AMD EPYC).", "r²SCAN single point with optical matrix elements, in VASP, 6 runs (141 to 192 atoms): 1,024 to 2,101 s each on 32 vCPUs (AMD EPYC, Intel Xeon).", "PBEsol single point with optical matrix elements, in VASP, 6 runs (141 to 192 atoms): 992 to 8,298 s each on 32 vCPUs (AMD EPYC, Intel Xeon).", "LDA single point with optical matrix elements, in VASP, 6 runs (141 to 192 atoms): 563 to 2,123 s each on 32 vCPUs (AMD EPYC, Intel Xeon)."]}